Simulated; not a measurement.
{"formula": "Ca3Zn2Ge4", "space_group": "C2/m", "property": "relaxed structure and formation energy", "method": {"name": "r²SCAN", "program": "dft", "known_error": "On alloys and other crystals with few anions or none in our tests, it missed measured formation enthalpies by 0.05 eV per atom and volumes by 1.5% on average. Its competing phases and elements may have used any of our builds. Put on one zero, their energies agreed within 0.13 meV per atom in nine of ten, but about one magnetic run in fifty ended in another state."}, "notes": ["The hull is built from a list of measured and predicted phases of these elements, in the same method. Most of those were relaxed by a learned potential and then loosely by DFT, which in a few left the potential's cell as it was.", "The states at the Fermi level are averaged over about 0.1 eV.", "A label such as Ca1 counts that element's sites, in the structure's order.", "The formation energy is relative to fcc Ca, hcp Zn and diamond Ge.", "Our list of phases has no other structure of this formula, so none was compared."], "structure": {"cell": {"a": 11.207, "b": 4.218, "c": 8.298, "beta": 103.83}, "sites": [["Ca", "2a", 0, 0, 0], ["Ca", "4i", 0.3834, 0, 0.3012], ["Zn", "4i", 0.3067, 0, 0.6331], ["Ge", "4i", 0.079, 0, 0.4017], ["Ge", "4i", 0.2927, 0, 0.9358]], "relaxed_in": "r²SCAN", "before_relaxation": {"source": "a calculated one from the Alexandria database", "space_group": "C2/m", "cell": {"a": 11.278, "b": 4.26, "c": 8.376, "beta": 104.15}, "sites": [["Ca", "2a", 0, 0, 0], ["Ca", "4i", 0.3837, 0, 0.2997], ["Zn", "4i", 0.3028, 0, 0.6293], ["Ge", "4i", 0.0777, 0, 0.3994], ["Ge", "4i", 0.2921, 0, 0.9345]]}}, "values": {"formation_energy_eV_per_atom": -0.556, "energy_above_hull_meV_per_atom": 47, "cohesive_energy_eV_per_atom": 3.3, "band_gap_eV": 0.0, "states_at_fermi_level_per_eV_per_atom": 0.17, "unenhanced_sommerfeld_coefficient_mJ_per_K2_per_mol_of_atoms": 0.41, "density_g_per_cm3": 4.72, "volume_Å3_per_atom": 21.16, "magnetic_order": "none", "dimensions_of_bonding": 3, "is_polar": false, "nearest_neighbours_Å": {"Zn–Ge": 2.52, "Ca–Ge": 2.96}, "neighbours": {"Ca1": "8 Ge (4 at 3.09, 2 at 3.24 and 2 at 3.45 Å) and 4 Ca at 3.74 Å", "Ca2": "7 Ge at 2.96 to 3.22 Å, 4 Zn (1 at 3.08, 2 at 3.14 and 1 at 3.38 Å) and 3 Ca (1 at 3.69 and 2 at 3.74 Å) [1 more Ge at 3.70 Å]", "Zn": "4 Ge (2 at 2.52, 1 at 2.55 and 1 at 2.80 Å), 4 Ca (1 at 3.08, 2 at 3.14 and 1 at 3.38 Å) and 2 Zn at 3.10 Å", "Ge1": "3 Zn (2 at 2.52 and 1 at 2.80 Å), 1 Ge at 2.68 Å and 5 Ca (2 at 3.01, 2 at 3.19 and 1 at 3.24 Å) [1 more Ca at 3.70 Å]", "Ge2": "1 Zn at 2.55 Å, 2 Ge at 2.64 Å and 6 Ca at 2.96 to 3.45 Å"}, "lowest_mixture_of_other_formulas": [{"formula": "CaZnGe", "space_group": "P6_3/mmc", "share_of_atoms": 0.667, "formation_energy_eV_per_atom": -0.624, "structure_is_from": "the Materials Project"}, {"formula": "CaGe2", "space_group": "R-3m", "share_of_atoms": 0.333, "formation_energy_eV_per_atom": -0.56, "structure_is_from": "the Materials Project"}], "energy_above_that_mixture_meV_per_atom": 47}, "notes_on_the_results": {"notes": ["DFT reaches this structure both by itself and after a learned potential has taken the relaxation's first steps. No distortion of lower symmetry was looked for, except any that an order of spins or orbitals brings, so the crystal may be unstable against one.", "No moments survive from a start with parallel spins.", "Its electrons could fill whole bands, but these overlap the next by at least 1.10 eV."]}, "run_times": {"relaxation_and_ground_state": ["The learned potential PET-MAD, first guess at the structure, which DFT may not use (9 atoms): 14 s on 4 vCPUs (Intel Xeon).", "r²SCAN single point, 3 runs (9 atoms): from 13 s (200 k-points, light settings) to 18 s (60 k-points, spin-polarised) on 4 vCPUs (AMD EPYC), summing to 47 s.", "r²SCAN single point, 2 runs (9 atoms): 10 s (200 k-points, spin-polarised, light settings) and 11 s (480 k-points) on 16 vCPUs (AMD EPYC).", "r²SCAN relaxation, 2 runs (9 atoms): 8 s (100 k-points, 4 steps) and 16 s (225 k-points, 9 steps) on 16 vCPUs (AMD EPYC).", "r²SCAN single point with band energies (9 atoms, 240 k-points, bands at 353 k-points): 21 s on 16 vCPUs (AMD EPYC).", "Together these used 22 vCPU-minutes."]}}